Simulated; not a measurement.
{"step": "CH2NH2* → CHNH2* + H*", "face": "NiSi(111)", "about": "Part of a network of reactions for the thermal atomic layer deposition of NiSi on itself. The slab was cut from the crystal at rev-vdW-DF2's lattice (a = 5.156, b = 3.364, c = 5.600 Å), and is 8.2 Å thick, with its lowest 57% of atoms held and Ni and Si outermost. In rev-vdW-DF2 it had the lowest surface energy, by only 1 to 3%, of 39 endings of 9 low-index faces that aren't polar, each in its smallest cell, at chemical potentials midway between those of the film's equilibria with its two neighbouring solids. In rev-vdW-DF2's tests of this slab with Cl, CO and an adatom, a finer k-mesh than the energies' moved an energy of adsorption by up to 0.01 eV (0.8%), a wider cell (where the site was the same) by 0.009 eV (0.7%), and more held layers by 0.03 eV (2.3%), where the percentages are of those energies' mean size.", "method": "Plane-wave PAW DFT in our DFT code. rev-vdW-DF2 made the structures and vibrations, from starts that learned potentials proposed, and r²SCAN+rVV10, optB88-vdW and RPBE are single points on those structures. optB88-vdW is close kin to rev-vdW-DF2, so their agreement shows little, and RPBE has no dispersion, so it binds large fragments too weakly. A star marks what is adsorbed. Each fragment is alone in its cell on a clean face, where a film that grows is crowded and rough. Energies are electronic, with no zero-point energy unless they say so. The slab is Ni42Si48, with its lowest 51 atoms held, in a cell of 1.16 nm² by 25 Å, with a dipole correction. Its k-mesh is 2×2 shifted for structures and 3×3 shifted for energies, which are extrapolated from a Gaussian smearing of 0.2 eV. Each energy had a search for lower electronic states. rev-vdW-DF2's also tested for a magnet, and the other methods have spin only where it found one. Wavenumbers are with the slab held still, so by the reduced mass the stretch of a bond to one of its atoms is too low, by up to about half where that atom is much the lighter. Reactants and products are each at their lowest found, and apart, from runs that aren't among those timed here. Atoms count as bonded within 1.22 times the sum of their covalent radii plus 0.1 Å, and hollows of different stacking aren't told apart.", "search": "The learned potential PET-MAD began 18 scans and 40 guesses with the bonds half made, and refined the lowest, which it also tried at 24 other places. Another learned potential climbed from 32 copies of the lowest tops. DFT tried 3 of the lowest paths, and a lower one may exist. Moves between sites and conformers are taken to be faster than the step. One calculator jumped between all these structures, which is the likely cause of any warning on its trajectory's energy.", "known_errors": ["Against 15 barriers of small molecules on Ru, Rh, Ir and NiAl, derived from measurements (three are those of functionals that match molecular beams, one of them RPBE), the mean absolute error was 0.41 eV (46% of the mean size) in rev-vdW-DF2, 0.50 (55%) in r²SCAN+rVV10, 0.35 (39%) in optB88-vdW and 0.16 (18%) in RPBE. On average rev-vdW-DF2 put the 7 from the gas 0.56 eV (77%) too low, the 5 splittings on the surface 0.29 eV (31%) too low and the 3 recombinations 0.28 eV (22%) too high. In rev-vdW-DF2, 29 differences between them of over 0.2 eV (0.87 on average) were 58% off, and 86% had the right sign. So rev-vdW-DF2 missed our pass mark (0.2 eV and 25%, with differences under 50% off and 85% right in sign). RPBE met it. Trends between faces are barely tested. No measured case had a halogen, a precursor or a large ligand, or was on Mo or a silicide.", "A random 162 steps were searched again on PET-MAD alone, about three times as hard and from another seed. In rev-vdW-DF2 its top was over 0.1 eV lower (about 14% of a typical barrier) in 24, and that much higher in 11. Only 10 of the lower ones were converged saddles that lead to the products, and those were at most 0.5 eV lower.", "As a test of the program alone, VASP made r²SCAN+rVV10 single points on the same structures for 1099 steps of smaller fragments without spin. Its barriers differed from our DFT code's by a mean 0.004 eV (0.6% of their mean size), and by at most 0.03."], "outcome": "The top is a saddle that was converged on DFT's forces, with a negative curvature along its mode. DFT relaxations from its two sides gave the structures before and after it. Those could stop at 0.05 eV/Å, so either may be a shelf and no true minimum.", "top_above_the_reactants_eV": {"rev-vdW-DF2": 1.32, "r²SCAN+rVV10": 1.41, "optB88-vdW": 1.31, "RPBE": 1.25, "range": "0.16 eV, 12% of their mean size (0.10 eV without RPBE)"}, "reaction_energy_eV": {"rev-vdW-DF2": -0.14, "r²SCAN+rVV10": -0.3, "optB88-vdW": -0.12, "RPBE": -0.04, "range": "0.26 eV, 173% of their mean size (0.18 eV without RPBE)", "signs": "agree"}, "rates": {"about": "By transition-state theory, at kT/h over the highest in free energy of the top and the two sides, with no tunnelling, diffusion or count of equivalent paths. Where two fragments meet, a constant is per site, and is to be multiplied by both coverages. The adsorbate's atoms vibrate harmonically on a rigid slab, with imaginary modes and those under 50 cm⁻¹ raised to that, which understates the entropy of what is loosely bound.", "°C": [200, 300, 400], "forward": {"rev-vdW-DF2_zero_point_change_to_the_top_eV": -0.19, "rev-vdW-DF2_prefactor_over_the_top_at_300_°C_per_s": "2.4e+13", "log10_rate_constant_per_s": {"rev-vdW-DF2": [1.2, 3.4, 5.0], "r²SCAN+rVV10": [0.3, 2.7, 4.4], "optB88-vdW": [1.4, 3.6, 5.1], "RPBE": [2.0, 4.1, 5.6], "range": [1.7, 1.4, 1.2], "range_without_RPBE": [1.1, 0.9, 0.7]}}, "backward": {"rev-vdW-DF2_zero_point_change_to_the_top_eV": -0.08, "rev-vdW-DF2_prefactor_over_the_top_at_300_°C_per_s": "6.1e+13", "log10_rate_constant_per_s": {"rev-vdW-DF2": [-1.0, 1.6, 3.5], "r²SCAN+rVV10": [-3.6, -0.5, 1.7], "optB88-vdW": [-0.7, 2.0, 3.8], "RPBE": [0.9, 3.2, 4.9], "range": [4.5, 3.7, 3.2], "range_without_RPBE": [2.9, 2.5, 2.1]}}}, "in_rev-vdW-DF2": {"apart": {"CH2NH2*": "C to 1 Si; N to 1 Si", "CHNH2*": "C to 2 Si; N to 1 Si", "H*": "H to 1 Si"}, "along_the_path": {"before": {"eV_against_the_top_on_the_structures_mesh": -1.11, "parting_C1–H3_Å": 1.1, "bonded": "C to 1 Si; N to 1 Si"}, "top": {"eV_against_the_top_on_the_structures_mesh": 0.0, "parting_C1–H3_Å": 1.94, "bonded": "C to 1 Si; H to 1 Si"}, "after": {"eV_against_the_top_on_the_structures_mesh": -0.14, "parting_C1–H3_Å": 2.77, "bonded": "C to 1 Si; H to 1 Si"}}, "at_the_top": {"bonds_to_the_slab_Å": {"C1–Si(s)": [1.9], "H3–Si(s)": [1.57]}, "own_bonds_Å": {"C1–H2": 1.09, "C1–N4": 1.33, "N4–H5": 1.02, "N4–H6": 1.02}, "bader_charge_e": -0.8, "bader_charges_e": {"C1": -0.05, "H2": 0.07, "H3": -0.52, "N4": -1.13, "H5": 0.41, "H6": 0.41}, "work_function_eV": {"clean": 4.92, "with_it": 3.88}, "largest_move_of_a_slab_atom_Å": 0.18, "wavenumbers_cm-1": "192i 75 183 282 289 477 506 575 626 901 1048 1289 1359 1593 1621 3052 3315 3504", "structure_Å": "C1 0.00 0.00 1.77; H2 -0.22 -0.93 2.30; H3 -1.81 -0.34 1.16; N4 0.09 1.08 2.53; H5 -0.18 1.09 3.51; H6 0.36 1.98 2.11; Si(s) 0.63 -0.03 -0.03; Si(s) -2.51 -0.90 -0.13"}}, "run_times": ["a search for a fragment's poses with the learned potential PET-MAD (96 atoms): 238 s on 16 vCPUs (AMD EPYC).", "a search for a step's saddles with the learned potential PET-MAD (96 atoms): 1,109 s on 16 vCPUs (AMD EPYC).", "rev-vdW-DF2 search for a saddle and its ends in our DFT code, with the learned potential PET-MAD choosing the steps (96 atoms): 1,601 s on 16 vCPUs (AMD EPYC).", "rev-vdW-DF2 relaxation of a slab in our DFT code (90 atoms): 40 s on 16 vCPUs (AMD EPYC).", "rev-vdW-DF2 single point on a slab in our DFT code, with a search for lower electronic states, 3 runs (90 to 96 atoms): 27 to 377 s each on 16 vCPUs (AMD EPYC).", "r²SCAN+rVV10 single point on a slab in our DFT code, with a search for lower electronic states, 2 runs (90 to 96 atoms): 126 to 198 s each on 16 vCPUs (AMD EPYC).", "optB88-vdW single point on a slab in our DFT code, with a search for lower electronic states, 2 runs (90 to 96 atoms): 44 to 80 s each on 16 vCPUs (AMD EPYC).", "RPBE single point on a slab in our DFT code, with a search for lower electronic states, 2 runs (90 to 96 atoms): 29 to 61 s each on 16 vCPUs (AMD EPYC).", "searches for saddles and their ends with a learned potential, and not DFT (96 atoms): 12 s on one shared H100.", "rev-vdW-DF2 force constants of an adsorbate by finite differences in our DFT code (96 atoms): 775 s on 16 vCPUs (AMD EPYC)."]}